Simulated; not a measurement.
{"formula": "BaTe", "space_group": "Pm-3m", "property": "lattice thermal conductivity", "of": {"temperature_K": 300}, "method": {"name": "the phonons' Boltzmann equation with three-phonon, four-phonon and isotope scattering, and wave-like tunnelling between branches, on forces from r²SCAN+rVV10", "program": "The DFT code, phono3py 4.13 and FourPhonon 1.3, with our own scripts for the force constants", "known_error": "In our test of r²SCAN near 300 K on 7 crystals with such strongly damped phonons, it was typically a factor of 1.4 from the measured value, and mostly too low."}, "notes": ["The conductivity is a mean over directions, for the perfect lattice as it is at 0 K, whether or not that survives to this temperature.", "The force constants were fitted to the forces in 72 randomly displaced supercells, with Born charges found by perturbation theory with r²SCAN.", "The strongest bonds set the cubic forces' share, which says little of a loosely held atom.", "The carriers' medians are weighted by the heat that each mode carries, and that of the free path needn't be the product of the other two. These medians follow whichever modes still carry the heat, so more scattering can raise them.", "Branches are counted from the lowest at each wavevector.", "The phonons' mesh has 9,261 wavevectors, and a listed mode's share of the heat is that of all its equivalent wavevectors together. The modes nearest Γ also stand for the longer waves that the mesh misses, so their shares, and those of the lowest frequencies, depend on the mesh. The four-phonon rates are sampled at random, so the lifetime and share of a mode that is scattered mostly that way can be far off.", "Tunnelling between branches is in the conductivity, and is left out of the shares of the heat and of the medians.", "Wavevectors q are in the reciprocal axes of the conventional cell.", "The values leave out spin–orbit coupling.", "The remaining notes are on the crystal's structure and ground state.", "A real form can lie above another if it is made at high pressure or temperature. DFT can also misrank two forms, as r²SCAN puts rutile above anatase, and hcp Co above bcc.", "Without spin–orbit coupling, a narrow gap in r²SCAN+rVV10 of a compound of Sb, Te, Hg or Tl can be too wide as well as too narrow."], "caution": "Some of these results are doubtful; see the notes after them.", "values": {"conductivity_W_per_m_K": 1.9, "isotopically_pure_conductivity_W_per_m_K": 1.9, "conductivity_in_100_nm_grains_W_per_m_K": 1.5, "frequency_below_which_heat_is_carried_in_100_nm_grains_cm-1": {"50%": 54, "90%": 84}, "percent_of_heat_by_the_lowest_three_branches_in_100_nm_grains": 80, "lattice_thermal_diffusivity_mm2_per_s": 1.7, "isochoric_heat_capacity_MJ_per_m3_K": 1.1, "heat_carriers": {"median_free_path_nm": 7.2, "median_speed_km_per_s": 2.1, "median_lifetime_ps": 3.9, "percent_of_heat_capacity_that_carries_half_the_heat": 4.5}, "frequency_below_which_heat_is_carried_cm-1": {"50%": 46, "90%": 80}, "percent_of_heat_by_frequency_cm-1": {"0 to 20": 20, "20 to 30": 11, "30 to 40": 9, "40 to 50": 15, "50 to 60": 14, "60 to 70": 11, "70 to 80": 9, "80 to 90": 5, "90 to 100": 3, "over 100": 2}, "percent_of_heat_by_branch": {"1": 18, "2": 34, "3": 33, "4": 7, "5": 7, "6": 2}, "modes_that_carry_the_most_heat": [{"branch": 3, "at": "q = (1/21, 0, 0)", "equivalent_wavevectors": 6, "frequency_cm-1": 14, "speed_km_per_s": 3.8, "lifetime_ps": 150, "percent_of_heat": 7.7}, {"branch": 2, "at": "q = (1/21, 1/21, 0)", "equivalent_wavevectors": 12, "frequency_cm-1": 13, "speed_km_per_s": 2.5, "lifetime_ps": 140, "percent_of_heat": 5.1}, {"branch": 3, "at": "q = (2/21, 1/21, 0)", "equivalent_wavevectors": 24, "frequency_cm-1": 29, "speed_km_per_s": 3.6, "lifetime_ps": 18, "percent_of_heat": 2.1}, {"branch": 3, "at": "q = (2/21, 1/21, 1/21)", "equivalent_wavevectors": 24, "frequency_cm-1": 30, "speed_km_per_s": 3.5, "lifetime_ps": 12, "percent_of_heat": 1.3}, {"branch": 3, "at": "q = (1/7, 1/21, 0)", "equivalent_wavevectors": 24, "frequency_cm-1": 42, "speed_km_per_s": 3.4, "lifetime_ps": 12, "percent_of_heat": 1.2}, {"branch": 3, "at": "q = (1/21, 1/21, 0)", "equivalent_wavevectors": 12, "frequency_cm-1": 17, "speed_km_per_s": 3.1, "lifetime_ps": 19, "percent_of_heat": 1.2}, {"branch": 2, "at": "q = (2/21, 2/21, 1/21)", "equivalent_wavevectors": 24, "frequency_cm-1": 26, "speed_km_per_s": 2.2, "lifetime_ps": 26, "percent_of_heat": 1.1}, {"branch": 2, "at": "q = (1/7, 2/21, 1/21)", "equivalent_wavevectors": 48, "frequency_cm-1": 30, "speed_km_per_s": 2.6, "lifetime_ps": 9.6, "percent_of_heat": 1.1}], "heat_capacity_weighted_anharmonic_linewidth_percent_of_frequency": 5.7, "cubic_forces_at_classical_thermal_displacements_percent_of_harmonic": 20, "four_phonon_percent_of_heat_carrying_phonons_scattering": 17, "tunnelling_percent_of_conductivity": 5}, "structure": {"cell": {"a": 4.211}, "sites": [["Ba", "1a", 0, 0, 0], ["Te", "1b", 0.5, 0.5, 0.5]], "relaxed_in": "r²SCAN+rVV10", "starting_structure": "a calculated one from the Materials Project"}, "ground_state": {"method": "r²SCAN+rVV10", "program": "dft", "energy_above_hull_meV_per_atom": 140, "magnetic_order": "none"}, "notes_on_the_results": {"notes": ["The conductivity would be 23% higher without four-phonon scattering, and 2% lower in the relaxation-time approximation.", "Our own correction for the longest sound waves, which phono3py's mesh samples poorly, gives 6% of the conductivity.", "The grains' walls are taken to scatter every phonon. The conductivity in grains includes 0.10 W/(m K) of tunnelling, which was calculated again with the walls' scattering added to the modes' widths.", "Tunnelling isn't calculated again for the mean values without four-phonon scattering and with one isotope of each element, but is held at 0.10 W/(m K).", "By the fitted force constants, the lowest optical mode at Γ is 74 cm⁻¹, with 52% of its kinetic energy on Te and 48% on Ba; and the lowest mode of the waves that double the cell, at M, is 30 cm⁻¹, with 100% of its kinetic energy on Ba. Under 40 cm⁻¹ the fit can be off by tens of cm⁻¹, and can hide a weak instability. A mode can be low because its atoms are heavy, so these shares needn't show which atom is held most loosely.", "At 300 K its phonons are strongly damped. Heat then also shifts their frequencies, which is left out, and can change the value by a third or more.", "A separate calculation of its harmonic spectrum, by frozen waves, found no imaginary mode at its own wavevectors.", "The remaining notes are on the crystal's structure and ground state.", "The crystal lies 140 meV per atom above another structure of this formula, a measured one (COD 9008602) in space group Fm-3m."]}, "run_times": {"this_property": ["Drawing of randomly displaced supercells: 1 s on 4 vCPUs (Intel Xeon).", "r²SCAN+rVV10 single point, 38 runs: from 6 s (26 atoms, 8 k-points) to 20 s (30 atoms, 18 k-points) on 16 vCPUs, summing to 7.4 min.", "r²SCAN+rVV10 single point, 38 runs: from 15 s (16 atoms, 12 k-points) to 29 s (24 atoms, 2×2×2 k-mesh) on 4 vCPUs (AMD EPYC), summing to 14 min.", "r²SCAN DFPT permittivity and Born charges with their ground state (2 atoms, 500 k-points, further k-points of its own for the field's response): 26 s on 4 vCPUs (AMD EPYC).", "phono3py and FourPhonon, phonon Boltzmann transport with three-phonon scattering and randomly sampled four-phonon processes, after a fit of force constants to given forces (2 atoms, 9,261 three-phonon q-points): 3.6 min on 16 vCPUs (AMD EPYC).", "Together these used 3.9 vCPU-hours."]}}